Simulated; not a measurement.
{"material": "amorphous SiO₂/largely crystalline HfO₂ with an oxide layer of 75% Ti and 25% Te", "family": "dipole layers between amorphous silica and largely crystalline hafnia", "design": {"dopant": "Ti", "codopant": "Te", "share": 25}, "added_cations_1e14_per_cm2": {"Te": 1.81, "Ti": 5.44}, "method": "Learned potentials made this structure. NEP89 quenched the two films, and PET-MAD relaxed them, and then, with every mass set to 25 u, melted the middle of the stack at 5000 K, held it at 3200 K for 4.5 ps, cooled it to 1400 K in 9 ps and then to 100 K, and relaxed it. r²SCAN at 500 eV (PAW, Γ point, dipole correction) then relaxed it for up to 12 steps, towards 0.12 eV/Å. Atoms tagged 0 stayed where the potentials put them, and those tagged 2 moved as one body. The undoped stacks' and crystalline oxides' values were calculated beforehand in the DFT code, with the same PAW files. A threshold shift is the vacuum step of a blank, which is the same stack with a layer of HfO₂, less this stack's.", "check_against_measurements": "This method missed its check: for six elements, differences between mean shifts were 0.32 V off, where 0.25 was allowed and predicting no change gives 0.44. That supports a large change's direction, and not its size. The other quantities are unchecked. No measured shift was compared for Te. Measured with Ti alone, in other stacks: about +0.25 V for 1 nm of its oxide (Maeng et al., Applied Physics Letters 96, 082905, 2010).", "limits": "There is no silicon channel, gate metal or fixed charge, and the layer was put at the interface by hand. The potentials have no explicit long-range electrostatics. PET-MAD's energies favour large dipoles more than r²SCAN's do, so it probably exaggerates differences between layers. The slab's free faces can set its gap. The melt's height is fixed by an assumed volume for each oxide, which the added thickness mostly repeats.", "note": "This is one small glass. Its step scatters from glass to glass by 0.6 to 1.2 V, depending on the layer, so only the mean of many is a prediction. A state's shares are as the DFT code divides it among the atoms, and another division would give other shares.", "zero_of_the_shifts": "The blank only adds HfO₂ to HfO₂, which should shift nothing, yet its vacuum step lies 0.26 ± 0.05 V from that of the stack with no layer, for an unknown cause. So the zero of these shifts is unsure by about that much, and those from the blank were mostly more negative than the measured ones.", "threshold_shift_of_all_cells_V": {"mean": -0.373, "standard_error": 0.063, "cells": 126, "mean_from_the_stack_with_no_layer": -0.104}, "r2SCAN": {"vacuum_step_hafnia_less_silica_eV": -1.558, "slab_gap_eV": 2.994, "highest_filled_state_shares": {"O": 0.96, "Si": 0.0, "Hf": 0.03, "Ti": 0.0, "Te": 0.01}, "lowest_empty_state_shares": {"O": 0.22, "Si": 0.0, "Hf": 0.03, "Ti": 0.75, "Te": 0.0}, "threshold_shift_V": 0.674, "largest_force_left_eV_per_angstrom": 0.455, "dopants": {"Te": {"effective_coordination_number": 2.96, "oxygen_bond_angstrom": 1.905, "share_of_its_oxygens_on_Si": 0.17, "share_of_its_oxygens_on_Hf": 0.5}, "Ti": {"effective_coordination_number": 4.89, "oxygen_bond_angstrom": 1.91, "share_of_its_oxygens_on_Si": 0.08, "share_of_its_oxygens_on_Hf": 0.79}}, "Si_O_Si_bridges": 46, "oxygens_on_one_Si": 4, "O_O_bonds": 0}, "structure_from_the_learned_potentials": {"cell_angstrom": [10.5, 10.5, 29.0], "elements": "O Si O O O O Si O O O Si O O Si O O Si Si Si O O Si O O O Si Si O Si O O O Si O O Si Si O O Si O Si O Si O O O O Si Si O O Si O O Si O O Si O O O O O O O Si O O O Si O O O Hf O O O O O Hf O O Hf O O Hf O O O Hf O O O Hf O O O Hf O Hf O O O O O O O O O O O Hf O O Hf Hf Hf O O Hf O O Hf Hf Hf Hf Hf Hf Hf O O O Hf Hf Hf O O O O O O Hf O O O O O Ti Ti O O O O O O Ti O Te O O O O O Ti Ti Ti Te", "tags": "010010001011001101110100101100110100100110001000000100100001011101101111112212221112112212212112212111222112122222112122222121222111111121111212111111111111111111111111", "positions_angstrom": [[7.891, 5.193, 6.267], [9.23, 1.735, 10.347], [6.822, 0.282, 7.997], [1.609, 0.13, 7.947], [1.886, 1.379, 10.227], [0.536, 1.276, 5.826], [8.693, 3.921, 6.931], [8.406, 7.182, 7.968], [2.865, 0.3, 16.508], [0.491, 7.145, 7.86], [9.051, 4.634, 10.03], [7.737, 1.854, 9.799], [2.058, 3.404, 5.317], [9.74, 7.282, 8.907], [9.918, 6.014, 9.955], [7.242, 9.122, 9.772], [4.563, 2.6, 8.206], [4.443, 3.753, 12.658], [2.146, 5.301, 11.566], [7.627, 5.083, 10.566], [5.439, 8.671, 7.7], [8.579, 9.313, 10.682], [3.94, 5.146, 5.178], [1.858, 6.798, 5.588], [2.624, 5.901, 10.112], [4.308, 0.776, 5.877], [6.093, 5.378, 10.829], [9.606, 8.239, 14.125], [6.03, 9.64, 8.85], [7.02, 7.79, 5.794], [5.554, 9.034, 11.983], [3.075, 9.434, 12.068], [7.302, 1.797, 8.263], [9.764, 8.629, 9.803], [4.41, 7.724, 5.432], [0.564, 7.515, 6.264], [6.669, 7.975, 12.458], [9.622, 7.086, 5.636], [4.414, 2.258, 5.128], [2.785, 2.589, 10.803], [9.112, 0.304, 11.178], [1.221, 1.483, 8.75], [6.127, 2.892, 8.303], [3.434, 6.524, 5.914], [5.508, 4.034, 11.477], [3.928, 3.719, 7.251], [5.436, 10.142, 5.52], [4.317, 1.161, 7.468], [8.194, 6.815, 6.388], [3.628, 3.622, 5.662], [8.135, 2.38, 6.979], [3.405, 5.024, 12.616], [0.884, 2.815, 6.246], [3.536, 6.479, 7.524], [10.135, 1.437, 9.046], [1.424, 10.497, 6.325], [8.848, 4.271, 8.492], [2.868, 0.084, 5.589], [5.616, 8.594, 6.083], [9.557, 3.276, 10.848], [0.703, 9.109, 6.007], [6.116, 6.557, 11.937], [8.267, 2.774, 14.102], [4.871, 10.238, 9.862], [10.112, 3.799, 6.158], [3.861, 2.807, 9.626], [3.803, 6.53, 9.18], [1.507, 2.741, 7.762], [5.231, 5.789, 9.506], [8.152, 8.405, 11.945], [4.287, 9.169, 10.983], [3.938, 7.975, 9.943], [3.19, 6.104, 20.275], [8.074, 9.209, 18.915], [10.159, 0.659, 22.342], [8.412, 10.042, 22.056], [10.078, 0.897, 20.199], [6.66, 9.72, 23.867], [8.41, 7.319, 21.863], [8.407, 2.069, 21.856], [6.615, 10.399, 18.126], [4.33, 6.452, 18.212], [0.134, 2.054, 15.699], [4.909, 8.573, 23.444], [10.207, 6.076, 20.255], [6.712, 9.497, 16.357], [1.408, 8.575, 23.448], [1.408, 4.796, 22.058], [4.284, 8.838, 14.822], [4.908, 10.043, 22.053], [8.408, 3.32, 23.442], [8.363, 1.396, 17.903], [8.41, 4.794, 22.056], [8.212, 0.253, 14.625], [8.493, 7.414, 19.736], [3.16, 2.028, 23.812], [3.164, 7.279, 23.82], [7.436, 4.337, 16.18], [6.659, 5.908, 22.347], [3.045, 0.894, 20.124], [1.911, 2.087, 16.532], [1.734, 3.591, 18.117], [4.907, 4.795, 22.057], [6.656, 7.28, 23.815], [6.658, 2.028, 23.81], [1.174, 1.074, 18.25], [6.753, 8.027, 14.052], [4.905, 7.32, 21.86], [1.487, 9.038, 18.276], [4.907, 2.069, 21.856], [10.155, 2.026, 23.815], [1.408, 10.044, 22.055], [3.158, 0.659, 22.341], [1.406, 7.322, 21.866], [3.235, 3.516, 20.09], [8.361, 2.302, 19.794], [8.41, 8.572, 23.446], [5.728, 7.695, 15.718], [3.158, 9.721, 23.868], [1.405, 2.071, 21.858], [4.907, 3.32, 23.442], [10.16, 9.719, 23.871], [10.156, 7.277, 23.824], [1.511, 7.559, 19.743], [10.158, 5.91, 22.35], [5.205, 3.902, 16.006], [1.407, 3.322, 23.444], [6.661, 0.657, 22.34], [3.158, 5.91, 22.349], [10.195, 10.041, 18.547], [4.921, 1.1, 18.266], [1.519, 6.014, 18.366], [6.739, 0.92, 20.14], [8.772, 2.562, 16.144], [3.269, 10.154, 18.481], [5.058, 2.516, 19.698], [6.658, 4.468, 23.87], [6.574, 6.792, 20.044], [10.234, 8.583, 19.959], [10.154, 3.468, 19.783], [4.675, 3.874, 18.064], [10.158, 4.467, 23.872], [1.455, 2.323, 19.792], [3.157, 4.468, 23.872], [1.738, 3.791, 11.082], [5.124, 5.843, 15.631], [5.11, 9.004, 18.461], [3.336, 3.223, 15.799], [3.213, 4.902, 18.735], [8.462, 9.067, 15.405], [1.83, 7.972, 14.368], [9.596, 9.513, 16.675], [3.612, 2.395, 12.191], [10.069, 5.826, 15.143], [6.474, 1.957, 15.872], [7.715, 7.213, 16.172], [10.484, 4.944, 18.644], [3.242, 8.612, 19.984], [6.879, 1.534, 14.043], [6.81, 3.49, 19.741], [1.004, 6.11, 12.38], [9.672, 4.057, 17.207], [5.299, 3.432, 13.973], [9.09, 6.25, 18.141], [8.664, 5.667, 16.373], [4.752, 7.408, 19.657], [0.309, 6.961, 13.942], [2.766, 9.572, 14.081]]}, "structure_after_r2SCAN": {"cell_angstrom": [10.5, 10.5, 29.0], "elements": "O Si O O O O Si O O O Si O O Si O O Si Si Si O O Si O O O Si Si O Si O O O Si O O Si Si O O Si O Si O Si O O O O Si Si O O Si O O Si O O Si O O O O O O O Si O O O Si O O O Hf O O O O O Hf O O Hf O O Hf O O O Hf O O O Hf O O O Hf O Hf O O O O O O O O O O O Hf O O Hf Hf Hf O O Hf O O Hf Hf Hf Hf Hf Hf Hf O O O Hf Hf Hf O O O O O O Hf O O O O O Ti Ti O O O O O O Ti O Te O O O O O Ti Ti Ti Te", "tags": "010010001011001101110100101100110100100110001000000100100001011101101111112212221112112212212112212111222112122222112122222121222111111121111212111111111111111111111111", "positions_angstrom": [[7.891, 5.193, 6.267], [9.238, 1.739, 10.341], [6.822, 0.282, 7.997], [1.609, 0.13, 7.947], [1.888, 1.303, 10.226], [0.536, 1.276, 5.826], [8.693, 3.921, 6.931], [8.406, 7.182, 7.968], [3.283, 0.617, 16.122], [0.491, 7.145, 7.86], [9.111, 4.636, 10.021], [7.746, 1.887, 9.794], [2.058, 3.404, 5.317], [9.74, 7.282, 8.907], [9.972, 6.017, 9.941], [7.248, 9.115, 9.753], [4.563, 2.6, 8.206], [4.615, 3.597, 12.538], [2.316, 5.168, 11.542], [7.719, 5.116, 10.602], [5.439, 8.671, 7.7], [8.594, 9.3, 10.648], [3.94, 5.146, 5.178], [1.858, 6.798, 5.588], [2.771, 5.735, 10.08], [4.308, 0.776, 5.877], [6.164, 5.363, 10.771], [9.796, 7.944, 13.93], [6.03, 9.64, 8.85], [7.02, 7.79, 5.794], [5.632, 8.982, 11.992], [3.156, 9.363, 12.092], [7.302, 1.797, 8.263], [9.783, 8.657, 9.752], [4.41, 7.724, 5.432], [0.564, 7.515, 6.264], [6.748, 7.902, 12.455], [9.622, 7.086, 5.636], [4.414, 2.258, 5.128], [2.823, 2.47, 10.81], [9.089, 0.302, 11.157], [1.221, 1.483, 8.75], [6.127, 2.892, 8.303], [3.434, 6.524, 5.914], [5.585, 3.962, 11.305], [3.928, 3.719, 7.251], [5.436, 10.142, 5.52], [4.317, 1.161, 7.468], [8.194, 6.815, 6.388], [3.628, 3.622, 5.662], [8.135, 2.38, 6.979], [3.56, 4.859, 12.596], [0.884, 2.815, 6.246], [3.536, 6.479, 7.524], [10.135, 1.438, 9.036], [1.424, 10.497, 6.325], [8.848, 4.271, 8.492], [2.868, 0.084, 5.589], [5.616, 8.594, 6.083], [9.609, 3.272, 10.829], [0.703, 9.109, 6.007], [6.112, 6.51, 11.913], [8.503, 2.571, 13.778], [4.875, 10.196, 9.883], [10.112, 3.799, 6.158], [3.848, 2.756, 9.613], [3.883, 6.484, 9.154], [1.507, 2.741, 7.762], [5.353, 5.797, 9.419], [8.207, 8.323, 11.865], [4.359, 9.095, 10.999], [3.976, 7.9, 9.976], [3.725, 6.425, 19.764], [8.424, 9.533, 18.556], [10.616, 1.005, 21.898], [8.869, 10.389, 21.611], [10.535, 1.228, 19.767], [7.117, 10.067, 23.422], [8.867, 7.666, 21.419], [8.864, 2.416, 21.411], [7.039, 10.778, 17.619], [4.868, 6.981, 17.623], [0.46, 2.347, 15.311], [5.366, 8.92, 23.0], [10.711, 6.417, 19.839], [6.99, 9.506, 16.085], [1.865, 8.922, 23.003], [1.865, 5.143, 21.613], [4.468, 8.862, 14.807], [5.365, 10.39, 21.608], [8.865, 3.667, 22.997], [8.923, 1.481, 17.532], [8.866, 5.141, 21.611], [8.476, -0.055, 14.099], [8.898, 7.753, 19.294], [3.617, 2.374, 23.367], [3.62, 7.626, 23.376], [7.724, 4.326, 15.755], [7.116, 6.254, 21.902], [3.454, 1.204, 19.706], [2.245, 2.347, 16.122], [2.043, 3.885, 17.726], [5.364, 5.142, 21.612], [7.112, 7.626, 23.37], [7.115, 2.375, 23.365], [1.538, 1.358, 17.812], [6.962, 7.968, 14.031], [5.362, 7.667, 21.416], [1.902, 9.344, 17.832], [5.364, 2.416, 21.411], [10.612, 2.373, 23.37], [1.865, 10.391, 21.61], [3.615, 1.005, 21.896], [1.862, 7.669, 21.421], [3.638, 3.828, 19.632], [8.878, 2.673, 19.318], [8.867, 8.919, 23.002], [5.823, 7.668, 15.818], [3.614, 10.068, 23.423], [1.862, 2.418, 21.413], [5.364, 3.667, 22.997], [10.617, 10.066, 23.426], [10.613, 7.624, 23.379], [1.912, 7.877, 19.279], [10.615, 6.257, 21.905], [5.563, 4.037, 15.657], [1.864, 3.669, 22.999], [7.118, 1.004, 21.895], [3.614, 6.257, 21.904], [10.532, 10.317, 18.064], [5.324, 1.465, 17.859], [1.956, 6.291, 17.953], [7.185, 1.315, 19.68], [9.094, 2.7, 15.818], [3.682, 10.467, 18.098], [5.556, 2.844, 19.295], [7.115, 4.815, 23.425], [6.996, 7.088, 19.63], [10.637, 8.898, 19.498], [10.663, 3.825, 19.609], [5.132, 4.252, 17.698], [10.615, 4.814, 23.427], [1.843, 2.579, 19.373], [3.614, 4.815, 23.427], [1.804, 3.677, 11.141], [5.39, 5.872, 15.174], [5.553, 9.429, 18.243], [3.632, 3.556, 15.504], [3.599, 5.145, 18.319], [8.617, 8.919, 15.124], [2.062, 7.81, 14.398], [9.857, 9.502, 16.323], [3.736, 2.245, 12.143], [10.36, 5.61, 15.122], [6.985, 1.754, 15.748], [7.834, 7.163, 16.165], [10.909, 5.204, 18.343], [3.633, 8.917, 19.578], [7.152, 1.309, 13.851], [7.298, 3.828, 19.254], [1.192, 6.025, 12.316], [9.668, 4.071, 17.291], [5.595, 3.218, 13.761], [9.57, 6.49, 17.803], [8.881, 5.695, 16.208], [5.208, 7.797, 19.248], [0.583, 6.786, 13.903], [2.886, 9.481, 14.074]]}, "run_times": ["melt and quench of 2 cells with the learned potential PET-MAD, 64 runs (168 atoms): 2,744 to 5,994 s each on 4 vCPUs (AMD EPYC, Intel Xeon).", "r²SCAN relaxation, 128 runs (168 atoms): 97 to 1,153 s each on 16 vCPUs (AMD EPYC, Intel Xeon).", "HSE06 single point, 4 runs (168 atoms): 422 to 689 s each on 16 vCPUs (AMD EPYC, Intel Xeon)."]}